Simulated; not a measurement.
{"formula": "CrPd6Bi", "space_group": "P4/mmm", "property": "magnetic ground state among collinear orders", "method": {"name": "r²SCAN", "program": "dft", "known_error": "On metals of V to Ni other than oxides and halides in our tests, it told rightly whether a magnet has a net moment or is an antiferromagnet in 82 of 96, made strong magnets' net moments 14% too large on average, and gave moments to 13 of 22 that have no magnetic order. Its competing phases and elements may have used any of our builds. Put on one zero, their energies agreed within 0.13 meV per atom in nine of ten, but about one magnetic run in fifty ended in another state."}, "notes": ["The moments are spins alone, and a site's is that within a sphere whose radius is about 0.4 of its atom's shortest bond.", "The values with spin–orbit coupling rest on a further run, with no atom moved and the spins started along c. All the others leave it out.", "r²SCAN puts the magnetic metals Cr, Fe and Co too low in energy beside many of their compounds, so one that has been made can seem unstable, most of all where that element is among its competing phases.", "Plain r²SCAN's moments in the antiferromagnetic metals that we tested were about right where the measured ones are large, but 1 to 2 μB too high where those are about 2 μB or less. Plain r²SCAN also gives moments, small or large, to many metals that have no magnetic order."], "caution": "Some of these results are doubtful; see the notes after them.", "values": {"magnetic_order": "antiferromagnetic", "kind_of_order_is_decided_in_this_method": true, "net_moment_μB_per_formula_unit": 0.0, "site_moments_μB": {"Cr": [3.45, -3.45]}, "with_spin_orbit": {"sizes_of_spin_moments_μB": {"Cr": 3.46}}, "without_it_on_the_same_k_points": {"sizes_of_spin_moments_μB": {"Cr": 3.48}}, "list_of_orders": [{"order": "the ground state's order (spins opposed in all of the Cr–Cr pairs at 4.01 Å and none at 7.94 Å)", "energy_meV_per_magnetic_atom": -66}, {"order": "spins opposed in all of the Cr–Cr pairs at 4.01 Å and all at 7.94 Å", "energy_meV_per_magnetic_atom": -48}, {"order": "parallel spins", "energy_meV_per_magnetic_atom": 0}, {"order": "spins opposed in half of the Cr–Cr pairs at 4.01 Å and none at 7.94 Å", "energy_meV_per_magnetic_atom": 11.4}]}, "structure": {"cell": {"a": 4.011, "c": 7.94}, "sites": [["Cr", "1a", 0, 0, 0], ["Pd", "1c", 0.5, 0.5, 0], ["Pd", "1d", 0.5, 0.5, 0.5], ["Pd", "4i", 0, 0.5, 0.2377], ["Bi", "1b", 0, 0, 0.5]], "relaxed_in": "r²SCAN", "starting_structure": "a calculated one from the Alexandria database"}, "ground_state": {"method": "r²SCAN", "program": "dft", "energy_above_hull_meV_per_atom": 13}, "notes_on_the_results": {"notes": ["By their coarse meshes of k-points, the list's energies can be several meV off.", "Spins are opposed in all of the Cr–Cr pairs at 4.01 Å and in none at 5.67 Å. The spins form alternating (110) layers, 2.8 Å apart.", "This is the lowest state found from six collinear starts. The list's distances and energies, per Cr, are from rougher runs with fewer k-points, on the structure relaxed from parallel spins. With the full k-points, and relaxed only where that promised a gain, this state lies 65 meV per Cr below parallel spins. Relaxing this order promised next to no gain, so its structure is the one to which the parallel start relaxed. The list leaves out further states, from +25 up."]}}